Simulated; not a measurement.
{"formula": "Bi2CuRuO6", "space_group": "P2_1/c", "property": "orbital make-up of the electronic states", "method": {"name": "r²SCAN+U (U = 3 eV on Cu), with Löwdin's projections of the states", "program": "our DFT code", "known_error": "In our tests on eleven compounds of Cr to Ni, VASP's U, which acts on other orbitals than our DFT code's, gave the d states 1 to 9 points more of the valence edge, in one made the lowest empty state another band's, and moved the d states' centre up by up to 0.4 eV and the anion's p down by up to 0.6 in the five where those were compared, while another choice of orbitals often changes a share by 10 to 60% of itself."}, "notes": ["Our DFT code projects the states on free atoms' orbitals, made orthogonal by Löwdin's method, and our own script averages over energy, so counts and shares are approximate.", "A shell's centre is the mean energy of the middle 80% of its filled states, over all its element's atoms, and its marks are the means around their 10% and 90% points. Its count includes its share of the bonds, so a formally empty shell has one too.", "What a shell has below the lowest energy that is counted, as in the 2s bands of N, O and F, is left out, so its count can be short.", "Energies are from the valence-band top, and states are counted down to −12 eV, or −17 for Bi 6s. A shell may have gaps between its marks, so its centre is a mean and needn't be a level. Weight in a distant band can pull a mark far out, and the centre too.", "The U lowers the filled states of the shell that it acts on and raises the empty ones, so these figures depend on its size.", "The shares of the highest filled and the lowest empty state are means over any states that are degenerate with them. Those within 0.3 eV can differ, since a flatter band nearby can outweigh that state.", "The rest of the states lies in shells that aren't named, such as most elements' outer s, or in no orbital, as between the atoms. Most metals' empty p shells aren't projected on, so their neighbours' counts and shares take in part of that weight.", "These states are calculated without spin–orbit coupling, which would split Bi 6p, and could mix or swap the make-up of the band edges.", "The remaining notes are on the crystal's structure and ground state.", "The ground state's two gaps alone don't show whether spin–orbit coupling has inverted the bands.", "With spin–orbit coupling a gap in r²SCAN+U is usually too narrow, unless the bands are inverted, so it needn't be nearer the real one than the gap without.", "The magnetic orders were compared without spin–orbit coupling, which is strong on Ru, and can change which is lowest.", "r²SCAN+U can choose the wrong magnetic order, or give one to a crystal that really has none."], "caution": "The crystal's structure or ground state is in some doubt; see the notes after the results.", "values": {"filled_shells": {"Bi 6s": {"electrons_per_atom": 1.8, "centre_eV": -9.25, "lower_mark_eV": -11.1, "upper_mark_eV": -2.1}, "Bi 6p": {"electrons_per_atom": 1.3, "centre_eV": -4.96, "lower_mark_eV": -6.9, "upper_mark_eV": -1.9}, "Cu 3d": {"electrons_per_atom": 9.7, "centre_eV": -1.74, "lower_mark_eV": -3.8, "upper_mark_eV": -0.5}, "Ru 4d": {"electrons_per_atom": 5.7, "centre_eV": -4.41, "lower_mark_eV": -7.0, "upper_mark_eV": -0.9}, "O 2p": {"electrons_per_atom": 4.9, "centre_eV": -4.02, "lower_mark_eV": -6.8, "upper_mark_eV": -1.5}}, "shares_within_0.3_eV_of_the_valence_band_top_percent": {"Cu 3d": 53, "O 2p": 31, "Ru 4d": 8, "Bi 6p": 2, "Bi 6s": 1, "the rest": 4}, "shares_within_0.3_eV_of_the_conduction_band_bottom_percent": {"Ru 4d": 58, "O 2p": 25, "Bi 6p": 9, "Cu 3d": 5, "Bi 6s": 1, "the rest": 3}, "shares_of_the_highest_filled_state_percent": {"Cu 3d": 61, "O 2p": 33, "Bi 6p": 1, "the rest": 4}, "shares_of_the_lowest_empty_state_percent": {"Ru 4d": 61, "O 2p": 14, "Bi 6p": 10, "Cu 3d": 7, "the rest": 8}}, "structure": {"cell": {"a": 5.493, "b": 6.131, "c": 9.166, "beta": 125.37}, "sites": [["Bi", "4e", 0.2412, 0.0633, 0.7486], ["Cu", "2a", 0, 0, 0], ["Ru", "2d", 0.5, 0, 0.5], ["O", "4e", 0.1488, 0.1505, 0.459], ["O", "4e", 0.2921, 0.7181, 0.4395], ["O", "4e", 0.3697, 0.0478, 0.2507]], "relaxed_in": "r²SCAN+U (U = 3 eV on Cu)", "starting_structure": "a calculated one from the Alexandria database"}, "ground_state": {"method": "r²SCAN+U", "program": "our DFT code", "energy_above_hull_meV_per_atom": 78, "magnetic_order": "antiferromagnetic"}, "notes_on_the_results": {"notes": ["The remaining notes are on the crystal's structure and ground state.", "The crystal has moments on Ru, which has no U, and in our tests on such compounds so narrow a gap in r²SCAN+U was typically a seventh of HSE06's."]}, "run_times": {"this_property": ["Our DFT code, r²SCAN+U single point with density of states (20 atoms, 120 k-points, 720-point k-mesh for the density of states, spin-polarised): 5.5 min on 16 vCPUs (AMD EPYC)."]}}